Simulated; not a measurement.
{"formula": "Ca2In3Sn", "space_group": "Pmm2", "property": "electric field gradients and quadrupole couplings", "method": {"name": "r²SCAN", "program": "dft", "known_error": "In our tests on 74 crystals, 83 quadrupole couplings of various elements lay typically 10% from the measured ones, and within 25% four times in five, though small ones can be far off."}, "notes": ["The gradients are for atoms at rest. Vzz is the tensor's principal value of largest size. A coupling is the size of eQVzz/h, for the isotope's tabulated quadrupole moment Q (Stone, IAEA, INDC(NDS)-0833, 2021). A site's number counts its element's sites in the structure's order.", "Spin–orbit coupling is left out, which can move the gradients at and beside In and Sn. In our tests it moved some heavy elements' by next to nothing, and Bi's in Bi₂Se₃ by over half."], "caution": "Some of these results are doubtful; see the notes after them.", "values": {"sites": {"Ca1": {"Vzz_1e21_V_per_m2": -0.09, "asymmetry": 0.68, "isotope": "43Ca", "quadrupole_coupling_size_MHz": 0.093, "highest_NQR_line_MHz": 0.019}, "Ca2": {"Vzz_1e21_V_per_m2": -0.34, "asymmetry": 0.35, "isotope": "43Ca", "quadrupole_coupling_size_MHz": 0.331, "highest_NQR_line_MHz": 0.07}, "In1": {"Vzz_1e21_V_per_m2": -3.12, "asymmetry": 0.03, "Vzz_axis": "along c (towards a neighbouring In)", "isotope": "115In", "quadrupole_coupling_size_MHz": 58.2, "highest_NQR_line_MHz": 9.69}, "In2": {"Vzz_1e21_V_per_m2": 7.24, "asymmetry": 0.07, "Vzz_axis": "along a", "isotope": "115In", "quadrupole_coupling_size_MHz": 135, "highest_NQR_line_MHz": 22.5}, "In3": {"Vzz_1e21_V_per_m2": 5.73, "asymmetry": 0.8, "Vzz_axis": "along a", "isotope": "115In", "quadrupole_coupling_size_MHz": 107, "highest_NQR_line_MHz": 16.9}, "Sn": {"Vzz_1e21_V_per_m2": 5.15, "asymmetry": 0.13}}}, "structure": {"cell": {"a": 3.581, "b": 5.114, "c": 8.814}, "sites": [["Ca", "1a", 0, 0, 0], ["Ca", "1b", 0, 0.5, 0.4912], ["In", "1c", 0.5, 0, 0.3331], ["In", "1c", 0.5, 0, 0.6656], ["In", "1d", 0.5, 0.5, 0.8243], ["Sn", "1d", 0.5, 0.5, 0.1595]], "relaxed_in": "r²SCAN", "starting_structure": "a calculated one from the Alexandria database"}, "ground_state": {"method": "r²SCAN", "program": "dft", "energy_above_hull_meV_per_atom": 118, "magnetic_order": "none"}, "notes_on_the_results": {"notes": ["By Löwdin's projections, In1's p orbital along the axis of Vzz holds 0.76 electrons, and the two across it 0.72 each on average; In2's p orbital along the axis of Vzz holds 0.69 electrons, and the two across it 0.77 each on average; In3's p orbital along the axis of Vzz holds 0.71 electrons, and the two across it 0.75 each on average. These counts move charge from anions to cations, so they compare only between sites with like neighbours, and to about 0.03 electron. So small an imbalance says little about the gradient.", "At Ca1, Ca2 and Sn, a coarser mesh of k-points may change the gradient by up to a quarter, or by 0.04 × 10²¹ V/m² where it is small."]}, "run_times": {"this_property": ["r²SCAN single point with electric field gradients (6 atoms, 2,464 k-points): 30 s on 16 vCPUs (Intel Xeon).", "r²SCAN single point with electric field gradients (6 atoms, 1,170 k-points): 66 s on 4 vCPUs (AMD EPYC).", "r²SCAN single point (6 atoms, 560 k-points): 32 s on 4 vCPUs (AMD EPYC).", "Together these used 15 vCPU-minutes."]}}